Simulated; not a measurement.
{"formula": "CaMgGe", "space_group": "Pnma", "property": "point defect", "of": {"defect": "La on Ca's site"}, "method": {"name": "DD-RSH-CAM supercell at one k-point, with the atoms held where r²SCAN left them after a search in PBEsol, and corrected for its size", "program": "VASP 6.6.1, with our DFT code for the band gap and the permittivities, and pydefect 0.10.1 for the correction", "known_error": "Seventeen donors' levels were 0.19 eV from measured ones on average, but the six deeper than 0.1 eV were 0.4 off and the worst 1.7."}, "notes": ["Those differ slightly, which adds to the error of any difference between the runs, and can by itself fail a check.", "Charges from +1 to −1 were calculated, in a supercell of 48 atoms whose images lie 11.2 Å apart. There, at one mean-value k-point, away from Γ, VASP relaxed eight defect structures with PBEsol, and then, with r²SCAN, the best at each charge that the defect held. A relaxation stops, often at its first step in the second functional, once it is predicted to gain under 4 meV more in the first or 8 meV in the second, and that gain is counted. One that runs out of steps may have up to 50 meV left. The size correction (after Kumagai and Oba) uses a static permittivity of 24 to 28 by axis, from our DFT code's perturbation theory with r²SCAN. That functional gives this crystal a direct gap of only 0.28 eV, so the permittivity is a rough one, from a coarse k-mesh that avoids the points of high symmetry.", "Only the nearest neighbours are listed, so longer bonds may be left out.", "A shallow level's depth isn't the hybrid's own, since the model takes its mass and permittivity from the study in r²SCAN."], "caution": "Some of these results are doubtful; see the notes after them.", "structure": {"cell": {"a": 7.5, "b": 4.439, "c": 8.33}, "sites": [["Ca", "4c", 0.0197, 0.25, 0.1805], ["Mg", "4c", 0.1428, 0.25, 0.5634], ["Ge", "4c", 0.2691, 0.25, 0.8856]], "relaxed_in": "r²SCAN", "starting_structure": "a calculated one from the Materials Project"}, "values": {"host_band_gap_eV": 0.19, "stable_charges": [1, 0], "further_charges_may_be_stable": true, "transition_levels": [{"charges": "+1/0", "above_valence_band_eV": 0.17, "below_conduction_band_eV": 0.01, "kind": "shallow donor"}]}, "ground_state": {"method": "r²SCAN", "program": "our DFT code", "energy_above_hull_meV_per_atom": 0, "magnetic_order": "none"}, "notes_on_the_results": {"notes": ["VASP then ran DD-RSH-CAM on two of the defect's structures and on the perfect cell, with the atoms held. Those are the states that were stable in r²SCAN or might become so, and the hybrid hasn't tested any other charge. The valence-band top is the perfect cell's highest level, moved by r²SCAN's step from its k-point to the true top, and the gap of 0.2 eV is DD-RSH-CAM's by our DFT code. DD-RSH-CAM's share of exact exchange falls from 100% at short range to 6% at long range, which is the inverse of the crystal's electronic permittivity, and is half way between at 0.4 Å.", "As the Fermi level rises through the gap, the defect's charge goes from +1 to 0. (+1/0) is shallow: no deeper state of its electron was found, and a hydrogen-like model with a calculated band mass of 0.6 free-electron masses binds it by roughly 0.012 eV. No negative state was found to be stable in the gap.", "Counting from the valence-band top, the study from r²SCAN's energies, in HSE06's gap of 0.3 eV, has (+1/0) shallow, about 0.012 eV from the conduction-band bottom by a hydrogen-like model.", "At a charge of +1, it has 5 Ge at 3.07 to 3.20 Å, 6 Mg at 3.34 to 3.56 Å and 2 Ca at 3.77 to 3.81 Å, where Ca had 5 Ge at 3.09 to 3.22 Å, 6 Mg at 3.31 to 3.50 Å and 2 Ca at 3.75 Å.", "Where La has a partly filled d or f shell, its levels are less sure, since its structures and spins are r²SCAN's, and a hybrid too can misplace such a shell. At a charge of −1 the extra electrons spread widely from each of the search's usual starting structures that settled in PBEsol, whose conduction band lies too low. So four distorted starting structures were relaxed again at a k-point where that band lies 0.24 eV higher. None gave a settled structure with those electrons localised in the gap. A DX centre isn't ruled out.", "The remaining notes are on the crystal's structure and ground state.", "Learned potentials relaxed some other structures of this formula and put them higher, and DFT didn't calculate them, so one may still be lower.", "In r²SCAN, a gap as narrow as this crystal's is often half the real one, or less."]}, "run_times": {"this_property": ["Our DFT code, r²SCAN DFPT permittivity and Born charges with their ground state (12 atoms, 144 k-points, further k-points of its own for the field's response): 99 s on 16 vCPUs (AMD EPYC).", "Our DFT code, RPA@r²SCAN dielectric matrix at one q-point with its ground state (12 atoms, 2 k-points, 1,157 empty bands, 150 eV screening cutoff): 21 s on 16 vCPUs (AMD EPYC).", "Our DFT code, DD-RSH-CAM single point (12 atoms, 54 k-points): 68 s on 16 vCPUs (AMD EPYC).", "Our DFT code, DD-RSH-CAM's screened stand-in single point with band energies, 3 runs (12 atoms, 54 k-points, bands at 4 k-points): 1.9 to 2.0 min each on 16 vCPUs (AMD EPYC), summing to 6.0 min.", "Our DFT code, r²SCAN single point (12 atoms, 45 k-points): 7 s on 4 vCPUs (AMD EPYC).", "Our DFT code, HSE06 single point with band energies, 2 runs (12 atoms, 54 k-points, bands at 4 k-points): 96 s to 2.0 min each on 16 vCPUs (AMD EPYC).", "Our DFT code, r²SCAN single point with band energies (12 atoms, 72 k-points, bands at 4 k-points): 12 s on 4 vCPUs (AMD EPYC).", "Our DFT code, r²SCAN DFPT permittivity and Born charges with their ground state (12 atoms, 45 k-points): 3.3 min on 16 vCPUs (AMD EPYC).", "Our DFT code, r²SCAN DFPT Γ-point phonons with their ground state (12 atoms, 45 k-points): 9.2 min on 16 vCPUs (AMD EPYC).", "pydefect, finite-size charge corrections, 8 runs: 1 to 3 s each on 4 vCPUs, summing to 16 s.", "Its runs, timed or not, include those on the perfect crystal, and the semilocal search for the defect's structures."]}}